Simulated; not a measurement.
{"formula": "LuCoC2", "space_group": "Amm2", "property": "relaxed structure and ground state", "method": {"name": "vdW-DF-cx", "program": "VASP 6.6.1", "in_general": "The crystal is relaxed with density functional theory in VASP, a plane-wave PAW code, using vdW-DF-cx, a nonlocal van der Waals functional, with spin. DFT starts from a learned potential's guess (PET-MAD or PET-OMat) where that lies near the starting structure, and from the starting structure too where the guess goes far. A few collinear magnetic orders are tried wherever a moment survives, and the relaxation keeps the starting symmetry unless such an order lowers it. All this is at 0 K, for perfectly ordered crystals, without zero-point energy, spin–orbit coupling or a Hubbard U. VASP gives the energies, forces and stresses, and our own optimiser moves the atoms and the cell, with the stress corrected for the finite cutoff."}, "structure": {"cell": {"a": 3.393, "b": 4.452, "c": 5.897}, "sites": [["Lu", "2a", 0, 0, 0], ["Co", "2b", 0.5, 0, 0.3833], ["C", "4e", 0.5, 0.1555, 0.6939]], "relaxed_in": "vdW-DF-cx", "starting_structure": "a calculated one from the Materials Project", "before_relaxation": {"space_group": "Amm2", "cell": {"a": 3.413, "b": 4.445, "c": 5.909}, "sites": [["Lu", "2a", 0, 0, 0], ["Co", "2b", 0.5, 0, 0.3832], ["C", "4e", 0.5, 0.1548, 0.6931]]}}, "values": {"volume_Å3_per_atom": 11.13, "density_g_per_cm3": 9.62, "formation_energy_eV_per_atom": -0.423, "band_gap_eV": 0.0, "magnetic_order": "none"}, "notes_on_the_results": {"notes": ["Relaxed LuCoC₂: space group Amm2, 4 atoms in the primitive cell, 11.13 Å³ per atom, 9.62 g/cm³", "Neighbours: Lu has 8 C (4 at 2.56 and 4 at 2.57 Å), 6 Co (2 at 2.83 and 4 at 2.88 Å) and 2 Lu at 3.39 Å. Co has 4 C (2 at 1.90 and 2 at 1.96 Å) and 6 Lu (2 at 2.83 and 4 at 2.88 Å). C has 1 C at 1.38 Å, 2 Co at 1.90 and 1.96 Å and 4 Lu (2 at 2.56 and 2 at 2.57 Å). The shortest Co–Co distance is 3.39 Å.", "Formation energy: −0.423 eV per atom, from hcp Lu (space group P6_3/mmc), ferromagnetic hcp Co (space group P6_3/mmc) and graphite (space group P6_3/mmc).", "Magnetism: no moments. No lower state came from starting with parallel or opposed spins.", "Band gap (vdW-DF-cx): none, so it is a metal. The density of states at the Fermi level, averaged over about 0.1 eV, is 0.42 per eV per atom."]}, "run_times": {"this_calculation": ["VASP, vdW-DF-cx single point, 11 runs (light settings): from 27 s (4 atoms, 96 k-points, spin-polarised) to 2.3 min (8 atoms, 288 k-points, spin-polarised) on 16 vCPUs, summing to 11 min.", "The learned potential PET-OMat, finite-difference Hessian to precondition DFT's relaxation, 2 runs (4 atoms): 7 to 8 s each on 4 vCPUs (Intel Xeon).", "VASP, vdW-DF-cx relaxation, 2 runs (4 atoms, 3 steps): 98 s (448 k-points) and 4.1 min (2,304 k-points) on 16 vCPUs.", "VASP, vdW-DF-cx single point with band energies (4 atoms, 972 k-points, bands at 386 k-points): 84 s on 16 vCPUs (Intel Xeon).", "Together these used 4.9 vCPU-hours."]}}